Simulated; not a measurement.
{"formula": "La2NiIr", "space_group": "Amm2", "property": "Bader charges", "method": {"name": "r²SCAN, with Bader's analysis of the density", "program": "our DFT code", "known_error": "In our tests on over 100 crystals, our DFT code's and VASP's mean charges of an element differed by 0.01 e in the median, and by about 0.3 e at most, in perchlorates, where our DFT code's match a calculation with all the electrons."}, "notes": ["A Bader charge is not an oxidation state: in a salt it's usually smaller, and in an alloy it also counts how the atoms share the space.", "Our own script averages the atoms' charges, and gives any maximum of the density on a bond between two like atoms of a non-metal or metalloid to those atoms.", "Electrons between the atoms, as in an electride, count as an atom's unless the density has a maximum there.", "The values leave out spin–orbit coupling."], "caution": "The crystal's structure or ground state is in some doubt; see the notes after the results.", "structure": {"cell": {"a": 4.217, "b": 3.992, "c": 11.119}, "sites": [["La", "2a", 0, 0, 0], ["La", "2b", 0.5, 0, 0.2742], ["Ni", "2a", 0, 0, 0.7141], ["Ir", "2b", 0.5, 0, 0.5583]], "relaxed_in": "r²SCAN", "starting_structure": "a calculated one, made by putting other elements into a structure from the Materials Project or the Crystallography Open Database and relaxing it with the learned potential PET-OMat"}, "values": {"mean_charges_e": {"La": 1.29, "Ni": -0.94, "Ir": -1.65}, "mean_basin_volumes_Å3": {"La": 22.7, "Ni": 20.7, "Ir": 27.6}}, "ground_state": {"method": "r²SCAN", "program": "our DFT code", "energy_above_hull_meV_per_atom": 27, "magnetic_order": "none"}, "notes_on_the_results": {"notes": ["The remaining notes are on the crystal's structure and ground state.", "Another structure of this formula, one from OQMD in space group P2_1/m, lies 14 meV per atom below the crystal."]}, "run_times": {"this_property": ["Our DFT code, r²SCAN single point with Bader charges (4 atoms, 2,304 k-points): 65 s on 4 vCPUs (AMD EPYC)."]}}